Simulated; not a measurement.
{"formula": "GaBr", "space_group": "C2/m", "property": "band gap", "method": {"name": "HSE06, without phonons or spin–orbit coupling, but for the values that name the coupling", "program": "dft", "known_error": "In our tests on 31 oxides and halides of Zn, Cd, Ga, In, Ge, Sn or Sb, HSE06's gap was nearly always narrower than the measured one, by 0.55 eV on average."}, "notes": ["Coordinates of k are in the reciprocal axes of the conventional cell."], "values": {"band_gap_eV": 1.17, "gap_type": "indirect", "valence_top_at": "zone-boundary point k = (1, 0, −0.5)", "conduction_bottom_at": "zone-boundary point k = (0, 0, 0.5)", "least_direct_gap_eV": 1.46, "least_direct_gap_at": "zone-boundary point k = (1, 0, −0.5)", "band_gap_with_spin_orbit_eV": 1.16}, "structure": {"cell": {"a": 8.763, "b": 4.589, "c": 6.761, "beta": 112.96}, "sites": [["Ga", "4i", 0.2016, 0, -0.0004], ["Br", "4i", 0.0893, 0, 0.296]], "relaxed_in": "r²SCAN+rVV10", "starting_structure": "a calculated one from the Open Quantum Materials Database"}, "ground_state": {"method": "r²SCAN+rVV10", "program": "dft", "energy_above_hull_meV_per_atom": 29, "band_gap_eV": 0.66, "magnetic_order": "none"}, "notes_on_the_results": {"notes": ["The gap with spin–orbit coupling is HSE06's, less the 0.01 eV that the coupling takes from the gap in r²SCAN on this structure."]}, "run_times": {"this_property": ["HSE06 single point with band energies (4 atoms, 135 k-points, bands at 7 k-points): 9 s on 16 vCPUs (Intel Xeon).", "r²SCAN single point, 2 runs (4 atoms): 5 s (72 k-points) and 6 s (320 k-points) on 4 vCPUs (Intel Xeon).", "r²SCAN single point with band energies, 2 runs (4 atoms, 200 k-points): 7 s (bands at 36 k-points) and 11 s (bands at 266 k-points) on 4 vCPUs (Intel Xeon).", "r²SCAN+SOC single point with band energies (4 atoms, 120 k-points, with a search for the band edges over many further k-points): 7 s on 16 vCPUs (Intel Xeon).", "Together these used 6.2 vCPU-minutes.", "Of these, the runs added for a study of the band edges with spin–orbit coupling (methods run: r²SCAN, r²SCAN+SOC) used 3.8 vCPU-minutes.", "A calculation may also rest on runs that weren't added for it."]}}